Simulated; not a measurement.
{"formula": "Hf3Cu4Zn2", "space_group": "C2/m", "property": "plasma frequency and Fermi velocity", "method": {"name": "r²SCAN", "program": "The DFT code and BoltzTraP2 26.3.1", "known_error": "In our tests on 28 metals, its plasma frequencies missed the measured ones by 13% in the median and were mostly too high, most of all in the magnets Fe and FeSn, at 1.7 and 2.6 times the measured."}, "notes": ["BoltzTraP2 interpolated the bands from 3038 irreducible k-points. The sums over the Fermi surface are at 300 K, without spin–orbit coupling. The plasma frequency is Drude's, unscreened. All electrons are taken to have one mean free path λ, which isn't calculated. Correlations that make electrons heavier are left out."], "structure": {"cell": {"a": 9.446, "b": 4.283, "c": 7.945, "beta": 121.08}, "sites": [["Hf", "2a", 0, 0, 0], ["Hf", "4i", 0.3369, 0, 0.3268], ["Cu", "4i", 0.0591, 0, 0.3924], ["Cu", "4i", 0.2754, 0, 0.9418], ["Zn", "4i", 0.3808, 0, 0.7143]], "relaxed_in": "r²SCAN", "starting_structure": "a calculated one from the Alexandria database"}, "values": {"plasma_frequency_eV": 4.64, "rms_fermi_velocity_1e5_m_per_s": 4.38, "resistivity_times_mean_free_path_1e-16_ohm_m2": 10.9, "lowest_plasma_frequency_eV": 3.83, "highest_plasma_frequency_eV": 5.83, "resistivity_times_mean_free_path_along_best_axis_1e-16_ohm_m2": 7.53, "resistivity_times_mean_free_path_along_worst_axis_1e-16_ohm_m2": 14.5}, "ground_state": {"method": "r²SCAN", "program": "dft", "energy_above_hull_meV_per_atom": 58, "magnetic_order": "none"}, "notes_on_the_results": {"notes": ["The plasma frequency is 5.83 eV at 18° from the normal to the bc plane, 4.00 at 18° from c and 3.83 along b, with a root mean square of 4.64. On their own k-mesh, these sums have 0.66 states per eV and atom at the Fermi level.", "The resistivity times λ is 7.53 × 10⁻¹⁶ Ω m² at 17° from the normal to the bc plane, 13.4 at 17° from c and 14.5 along b, with a harmonic mean of 10.9."]}, "run_times": {"this_property": ["r²SCAN single point with band energies, 9 runs (9 atoms, 324 k-points): from 13 s (bands at 164 k-points) to 31 s (bands at 1,139 k-points) on 16 vCPUs (AMD EPYC), summing to 3.4 min.", "BoltzTraP2, band interpolation and Boltzmann transport, 4 runs (9 atoms): from 4 s (6 bands, 164 irreducible k-points) to 37 s (7 bands, 3,038 irreducible k-points) on 4 vCPUs (AMD EPYC), summing to 61 s.", "Together these used 59 vCPU-minutes."]}}